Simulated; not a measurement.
{"property": "core-level binding energies and their shifts (XPS)", "surface": "bare Si(100), with buckled dimers (p(2×2))", "species": "N2H4 (hydrazine), adsorbed whole. 1 of its N is bonded to 1 Si of the surface.", "structure_from": "r²SCAN+rVV10 in our DFT code relaxed it, after a search with a learned potential. It's the lowest structure found in which the adsorbate stays whole, but the search also met a lower product of a reaction. In that functional it lies at -1.89 eV from the clean slab and the free adsorbate.", "series": ["Core levels after adsorption of N2H4 on the bare (100) faces of group IV, changing the crystal", "Core levels after adsorption of N2H4 on Si(100), changing how the surface is ended"], "slab": "The slab was cut from the bulk crystal, with 7 atomic layers and an H-capped back. The lowest 2 layers and their H are held. Here its cell has 56 Si, 20 H and 2 N in all, on 1.18 nm², which makes 0.85 of the added species per nm². The p(2×2) buckling stands in for the real face's closely related c(4×2).", "definition": "A binding energy is the energy that takes one electron out of that atom's core shell, with the other electrons relaxed and the nuclei held, as in the main line of an X-ray photoelectron spectrum (XPS). It counts from the clean face's vacuum level, with the substrate's own lines held where they are on the clean face, as spectra are aligned in practice. A measured spectrum counts from the sample's Fermi level, and so lies several eV lower, so it's the distances between the lines here, the substrate's included, that compare with one. A shift is this line less the other, so that a positive one is a higher binding energy. Its initial-state part is the change in the depth of the shell's Kohn–Sham level without a hole, and its final-state part is the rest, which is negative where the hole is better screened. Satellites, multiplets and vibrations are left out.", "method": "Plane-wave PAW DFT in VASP 6.6.1, in r²SCAN, HSE06 and PBEsol, all on that one structure, with a cutoff of 450 eV, real-space projectors, Gaussian smearing of 0.05 eV, a shifted 2×2 mesh, and the Coulomb kernel cut off across the vacuum. The PAW files are Si_GW, H and N_GW. Each energy is the difference of two self-consistent total energies, with and without the hole (ΔSCF). The hole is spherical and has no spin, and the rest of the core is frozen. The runs have no spin. The electron leaves the slab. Our own classical correction turns the thin slab, with a hole in every cell, into a thick solid with one hole. It treats the hole as a charge in a layered dielectric (after Komsa and Pasquarello, Phys. Rev. Lett. 110, 095505, 2013), whose permittivity is the slab's own answer to a field in r²SCAN. With a hole the bands' fillings are held, with few or no empty bands, so VASP's warnings of too few bands and of their order are expected. The energy is minimised until a step gains under 3 meV, or for at most 16 steps (twice, if those still gain over 30), in PBEsol from the ground state's orbitals, and then in each other functional from the last one's. That aims at the state which grows out of the ground state, though where the hole pulls an empty level down, electrons can drift into it. HSE06 took one point of that mesh, plus r²SCAN's change from there to the whole mesh. Charges are Bader's, from critic2, and count the hole's own. They're only a rough guide to a shift, since a hole makes its atom's basin swell, and the border between two atoms of one element moves easily. So a species' gain of Bader electrons overstates what the hole draws from the slab, most of all where its atom is bonded to the surface. A bond here is a distance within about 0.4 Å of the sum of two covalent radii.", "scale": "The calculation gives only differences, so each functional is made to match one measured line of each element, which no shift depends on: N 1s at 405.52 eV in NH3 gas (as given by Jana and Herbert, 2023); Si 2p3/2 at 107.1 eV in SiH4 gas (our estimate from the 107.3 eV that Ozaki et al., 2016 give for Si 2p, which we take for the doublet's centre).", "known_errors": "Our lab check was on bare and ended faces of Si, Ge, diamond and SiC, small organic molecules on Si and Ge, and bare III–V faces. r²SCAN missed 31 measured shifts between two lines of one element in one sample by 0.12 eV on average, or 25% of their mean size (HSE06 by 0.12 eV and PBEsol by 0.14 eV), and by 0.6 at most, and had the right sign in 24 of the 25 of 0.2 eV or more. It missed 6 distances between lines of unlike elements by 0.17 eV on average, or 0.06% (HSE06 by 0.16 eV and PBEsol by 0.24 eV), and by 0.3 at most. In a change of those from one species or surface to another it missed by 0.23 eV, or 25% of the changes' mean size. That met our own marks. On the molecules by which we chose the PAW files, r²SCAN's shifts differed on average from those of all-electron PySCF, whose whole core relaxes, by 0.04 eV for N (1%; 8 molecules; 0.02 eV in the final-state part alone) and 0.18 eV for Si (7%; 6 molecules; 0.11 eV in the final-state part alone). In tests on a few insulators and semiconductors, a line moved by 0.03 eV on average and 0.16 at most with the holes twice as far apart, at the same coverage (21 holes, in PBEsol); by 0.03 eV on average and 0.10 at most with a thicker slab (9 holes, in PBEsol); by 0.01 eV on average and 0.08 at most with a finer k-mesh (15 holes, in PBEsol); by 0.03 eV on average and 0.13 at most with a cutoff of 600 eV and exact projectors (9 holes, in r²SCAN). No shift of a surface species from a free molecule was checked against measurements, and such a one also has the error of the face's vacuum level. The lines are for this coverage, and include the field of the species in the other cells. In three PBEsol tests outside metals, a quarter of the coverage moved a line by 0.14 to 0.37 eV, or 14 to 27% of the species' change to the vacuum level. A line also depends on its structure: bonds 0.02 Å shorter moved one molecule's Hf 4f by 0.22 eV.", "substrate": {"about": "Its own lines are of a hole on one atom near the clean slab's middle, which is only 4 Å under its outermost atoms, moved by their initial-state shifts to the mean of that element's atoms there.", "binding_energy_eV": {"Si 2p3/2": {"r²SCAN": 104.24, "HSE06": 104.29, "PBEsol": 104.34}}, "standard_deviation_of_those_atoms'_levels_in_r²SCAN_eV": {"Si": 0.17}, "electronic_permittivity_in_the_slab's_middle_in_r²SCAN": 12.5, "change_of_the_vacuum_level_from_the_clean_face's_in_r²SCAN_eV": -0.51}, "lines": [{"line": "N 1s", "atom": "N1", "which_is": "N in N2H4, bonded to 2 H and N, and to Si of the surface", "atoms_like_it_with_itself": 1, "bond_lengths_ang": {"H": [1.02, 1.02], "N": [1.46], "surface Si": [1.94]}, "height_over_the_clean_face's_outermost_heavy_atom_ang": 1.3, "binding_energy_eV": {"r²SCAN": 407.12, "HSE06": 407.13, "PBEsol": 406.99}, "shifts": [{"from": "free N2H4's N bonded to 2 H and N", "eV": {"r²SCAN": 1.16, "HSE06": 1.14, "PBEsol": 0.99}, "initial-state_part_in_r²SCAN_eV": 4.05, "final-state_part_in_r²SCAN_eV": -2.89}], "in_r²SCAN": {"bader_charge_without_and_with_the_hole_e": [-1.04, -1.13], "species'_gain_of_bader_electrons_with_the_hole": 0.28, "correction_for_the_hole's_images_already_included_eV": 2.53}}, {"line": "N 1s", "atom": "N2", "which_is": "N in N2H4, bonded to 2 H and N", "atoms_like_it_with_itself": 1, "bond_lengths_ang": {"H": [1.02, 1.02], "N": [1.46]}, "height_over_the_clean_face's_outermost_heavy_atom_ang": 2.3, "doubt": "Its energy was slow to settle, probably as electrons drifted into a level that the hole pulls down. So every functional's value may include some or all of that transfer, and a measured line may be split, or lie higher. ", "binding_energy_eV": {"r²SCAN": 405.42, "HSE06": 405.49, "PBEsol": 405.29}, "shifts": [{"from": "free N2H4's N bonded to 2 H and N", "eV": {"r²SCAN": -0.54, "HSE06": -0.5, "PBEsol": -0.72}, "initial-state_part_in_r²SCAN_eV": 2.13, "final-state_part_in_r²SCAN_eV": -2.67}], "in_r²SCAN": {"bader_charge_without_and_with_the_hole_e": [-0.77, -0.87], "species'_gain_of_bader_electrons_with_the_hole": 0.36, "correction_for_the_hole's_images_already_included_eV": 2.62}}, {"line": "Si 2p3/2", "atom": "Si3", "which_is": "surface Si bonded to 3 Si, and to N of the species", "atoms_like_it_with_itself": 1, "bond_lengths_ang": {"Si": [2.35, 2.35, 2.41], "species N": [1.94]}, "height_over_the_clean_face's_outermost_heavy_atom_ang": -0.5, "binding_energy_eV": {"r²SCAN": 104.95, "HSE06": 105.02, "PBEsol": 104.98}, "shifts": [{"from": "the substrate's own line", "eV": {"r²SCAN": 0.7, "HSE06": 0.73, "PBEsol": 0.64}, "initial-state_part_in_r²SCAN_eV": 0.55, "final-state_part_in_r²SCAN_eV": 0.15}], "in_r²SCAN": {"bader_charge_without_and_with_the_hole_e": [0.18, -0.6], "correction_for_the_hole's_images_already_included_eV": 2.31}}], "agreement_of_the_functionals": {"shifts_whose_sign_they_agree_on": 3, "shifts_whose_sign_they_disagree_on": 0, "their_mean_span": "0.16 eV, or 20% of the shifts' mean size"}, "clean_face's_top_atoms'_binding_energies_in_r²SCAN_eV": ["Si bonded to 3 Si, 0.0 Å deep: 103.74", "Si bonded to 4 Si, 1.5 Å deep: 104.27", "Si bonded to 3 Si, 0.7 Å deep: 104.46"], "structure": {"about": "In Å, with z along the outward normal. The atoms with lines are numbered, and the rest of the species and the slab's nearest atoms follow.", "cell_ang": [[10.872, 0.0, 0.0], [0.0, 10.872, 0.0], [0.0, 0.0, 22.0]], "atoms": ["N1 0.00 0.00 0.00", "N2 0.33 1.01 1.00", "Si3 -0.53 0.62 -1.76", "H 1.11 1.54 0.60", "H -0.46 1.66 0.97", "H 0.80 -0.63 -0.06", "H -0.76 -0.57 0.39", "Si -1.43 -1.29 -2.79", "Si 1.40 1.53 -2.77", "Si -2.20 2.28 -1.26", "Si 2.34 3.19 -1.33", "Si -3.07 -2.22 -1.32", "Si 0.07 2.75 -4.28", "Si -2.65 0.03 -4.29", "Si -3.84 1.39 -2.74", "Si -1.30 3.93 -2.73"]}, "run_times": ["the ground state of a slab in VASP, in PBEsol and then r²SCAN, with its answer to a field (78 atoms): 599 s on 16 vCPUs (AMD EPYC).", "the ground state of a slab in VASP, in PBEsol and then r²SCAN and then HSE06 (78 atoms): 373 s on 16 vCPUs (AMD EPYC).", "a core hole of a slab in VASP, in PBEsol and then r²SCAN, 3 runs (78 atoms): 178 to 316 s each on 16 vCPUs (AMD EPYC, Intel Xeon).", "a core hole of a slab in VASP, in PBEsol and then r²SCAN and then HSE06, 3 runs (78 atoms): 218 to 300 s each on 16 vCPUs (AMD EPYC, Intel Xeon)."]}